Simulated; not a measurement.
{"formula": "Cr5Rh6Cu", "space_group": "Immm", "property": "Bader charges", "method": {"name": "r²SCAN, with Bader's analysis of the density", "program": "our DFT code", "known_error": "In our tests on over 100 crystals, our DFT code's and VASP's mean charges of an element differed by 0.01 e in the median, and by about 0.3 e at most, in perchlorates, where our DFT code's match a calculation with all the electrons."}, "notes": ["Sites are numbered by element in the order of the structure's list, and are given only where an element's atoms differ by 0.05 e or more.", "A Bader charge is not an oxidation state: in a salt it's usually smaller, and in an alloy it also counts how the atoms share the space.", "Our own script averages the atoms' charges, and gives any maximum of the density on a bond between two like atoms of a non-metal or metalloid to those atoms.", "Electrons between the atoms, as in an electride, count as an atom's unless the density has a maximum there.", "The remaining notes are on the crystal's structure and ground state.", "r²SCAN puts the magnetic metals Cr, Fe and Co too low in energy beside many of their compounds, so one that has been made can seem unstable, most of all where that element is among its competing phases.", "r²SCAN can give a metal moments that are too large, or that the real one lacks, and can choose the wrong order.", "r²SCAN's large moments on Cr made several metals' volumes over 5% too large in our tests."], "structure": {"cell": {"a": 3.85, "b": 7.245, "c": 11.546}, "sites": [["Cr", "2a", 0, 0, 0], ["Cr", "4i", 0, 0, 0.3312], ["Cr", "4j", 0.5, 0, 0.1637], ["Rh", "4h", 0, 0.2448, 0.5], ["Rh", "8l", 0, 0.2528, 0.1657], ["Cu", "2d", 0.5, 0, 0.5]], "relaxed_in": "r²SCAN", "starting_structure": "a calculated one from the Alexandria database"}, "values": {"mean_charges_e": {"Cr": 0.84, "Rh": -0.71, "Cu": 0.05}, "charges_of_unlike_sites_e": {"Cr1": 0.81, "Cr2": 0.88, "Cr3": 0.83, "Rh1": -0.68, "Rh2": -0.73}, "mean_basin_volumes_Å3": {"Cr": 10.3, "Rh": 16.4, "Cu": 11.2}}, "ground_state": {"method": "r²SCAN", "program": "our DFT code", "energy_above_hull_meV_per_atom": 25, "magnetic_order": "antiferromagnetic"}, "run_times": {"this_property": ["Our DFT code, r²SCAN single point with Bader charges (24 atoms, 270 k-points, spin-polarised): 2.2 min on 16 vCPUs (Intel Xeon)."]}}